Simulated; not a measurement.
{"formula": "Rh2S3", "space_group": "R-3", "property": "relaxed structure and formation energy", "method": {"name": "r²SCAN", "program": "dft", "known_error": "On compounds other than oxides and halides in our tests, it missed measured formation enthalpies by 0.06 eV per atom and volumes by 1.6% on average. Its competing phases and elements may have used any of our builds. Put on one zero, their energies agreed within 0.13 meV per atom in nine of ten, but about one magnetic run in fifty ended in another state."}, "notes": ["A learned potential took the relaxation's first steps, and DFT finished it. No distortion of lower symmetry was looked for, except any that an order of spins or orbitals brings, so the crystal may be unstable against one.", "The hull is built from a list of measured and predicted phases of these elements, in the same method. Most of those were relaxed by a learned potential and then loosely by DFT, which in a few left the potential's cell as it was.", "In our tests the cohesive energies of 22 transition metals missed by 0.4 eV per atom on average, and a compound carries its elements' errors in proportion.", "A label such as Rh1 counts that element's sites, in the structure's order.", "The formation energy is relative to fcc Rh and orthorhombic S₈."], "caution": "Some of these results are doubtful; see the notes after them.", "structure": {"cell": {"a": 6.055, "c": 16.416}, "sites": [["Rh", "3a", 0, 0, 0], ["Rh", "3b", 0, 0, 0.5], ["Rh", "6c", 0, 0, 0.1819], ["S", "18f", 0.0127, 0.3138, 0.0921]], "relaxed_in": "r²SCAN", "before_relaxation": {"source": "a calculated one from the Alexandria database", "space_group": "R-3", "cell": {"a": 6.11, "c": 16.425}, "sites": [["Rh", "3a", 0, 0, 0], ["Rh", "3b", 0, 0, 0.5], ["Rh", "6c", 0, 0, 0.1824], ["S", "18f", 0.0126, 0.3135, 0.0926]]}}, "values": {"formation_energy_eV_per_atom": -0.553, "energy_above_hull_meV_per_atom": 72, "cohesive_energy_eV_per_atom": 4.5, "band_gap_eV": 0.23, "gap_is_direct": false, "least_direct_gap_eV": 0.28, "density_g_per_cm3": 5.77, "volume_Å3_per_atom": 17.37, "magnetic_order": "none", "dimensions_of_bonding": 3, "is_polar": false, "nearest_neighbours_Å": {"Rh–S": 2.37}, "neighbours": {"Rh1": "6 S at 2.40 Å and 2 Rh at 2.99 Å [RhS₆ octahedron, angles 85 to 95°]", "Rh2": "6 S at 2.38 Å [RhS₆ octahedron, angles 84 to 96°]", "Rh3": "6 S (3 at 2.37 and 3 at 2.38 Å) and 1 Rh at 2.99 Å [RhS₆ octahedron, angles 84 to 104°]", "S": "4 Rh (1 at 2.37, 2 at 2.38 and 1 at 2.40 Å)"}, "lowest_mixture_of_other_formulas": [{"formula": "Rh3S4", "space_group": "C2/m", "share_of_atoms": 0.7, "formation_energy_eV_per_atom": -0.619, "structure_is_from": "the Materials Project"}, {"formula": "RhS2", "space_group": "Pnma", "share_of_atoms": 0.3, "formation_energy_eV_per_atom": -0.568, "structure_is_by_analogy": true}], "energy_above_that_mixture_meV_per_atom": 51}, "measured": ["Measured on Rh2S3 (orthorhombic, Pbcn): band gap 0.8 eV (thermal gap).", "Measured on Rh2S3 (Pbcn): band gap 0.8 eV (300 K, thermal activation).", "Measured on Rh2S3 (Pbcn): cohesive energy 4.61 eV per atom.", "Measured on Rh2S3 (Pbcn): density 6.4 g/cm³ (298 K).", "Measured on Rh2S3 (orthorhombic, Pbcn): density 6.4 g/cm³.", "Measured on Rh2S3 (Pbcn): formation enthalpy -0.54 eV/atom (298 K, thermochemical tables).", "Measured on Rh2S3 (Pbcn): formation enthalpy -260 kJ/mol (298 K, thermochemical tables).", "Measured on Rh2S3 (Pbcn): volume 15.54 Å³/atom (diffraction)."], "notes_on_the_results": {"notes": ["With a gap as narrow as this crystal's, r²SCAN can put the wrong valley lowest, as it does in Ge.", "Through its 6 S, Rh1 shares faces with 2 Rh, and corners with 12 Rh (Rh–S–Rh 128 to 136°). Through its 6 S, Rh2 shares edges with 6 Rh, and corners with 6 Rh (Rh–S–Rh 136°). Through its 6 S, Rh3 shares a face with 1 Rh, edges with 6 Rh, and corners with 3 Rh (Rh–S–Rh 128°).", "The crystal lies 72 meV per atom above another structure of this formula, a measured one (COD 9007492) in space group Pbcn. That structure has a formation energy of −0.626 eV per atom and 15.8 Å³ per atom, and is listed with 20 atoms in its primitive cell. On its own mesh of k-points, that structure's gap is 0.5 eV in r²SCAN (a full calculation, which looks between those k-points, may find it up to 1 eV narrower, or closed).", "No moments survive from a start with parallel spins.", "The band gap is indirect, from a point near k = (0.12, 0.21, 1.09) to Γ. The least direct gap lies at Γ. Here k is in the reciprocal axes of the conventional cell.", "In r²SCAN, a gap as narrow as this crystal's is often half the real one, or less."]}, "run_times": {"relaxation_and_ground_state": ["The learned potential PET-MAD, first guess at the structure, which DFT may not use (10 atoms): 9 s on 4 vCPUs (Intel Xeon).", "r²SCAN single point, 4 runs (10 atoms): from 6 s (4×4×4 k-mesh, light settings) to 15 s (4×4×4 k-mesh, spin-polarised) on 4 vCPUs (Intel Xeon), summing to 42 s.", "r²SCAN relaxation (10 atoms, 6×6×6 k-mesh, 7 steps): 13 s on 16 vCPUs (AMD EPYC).", "r²SCAN single point with band energies (10 atoms, 5×5×5 k-mesh, bands at 146 k-points): 6 s on 16 vCPUs (AMD EPYC).", "r²SCAN single point with band energies, 2 runs (10 atoms, 5×5×5 k-mesh): 8 s (bands at 15 k-points) and 9 s (bands at 19 k-points) on 4 vCPUs (Intel Xeon).", "Together these used 9.6 vCPU-minutes."]}}